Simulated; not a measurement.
{"series": "dissociative adsorption, as the reaction changes (crystal: InN; face: (11-20); cover of the other sites: none; at two bonded surface atoms (bare In and bare N))", "what_changes": "the reaction", "about": "These values are gathered from the members' own records, and the series may have further members that aren't given here. A pair of members is compared in the methods that have both. The methods disagree on it if two put it in opposite orders, each by more than any stated margin, and it's otherwise too close to tell if one is within that margin. Signs are counted likewise. A percentage is null where the mean size is within the margin. Agreement between methods doesn't show that they're right.", "quantities": [{"quantity": "the barrier from the lowest earlier minimum on the surface to the saddle, in eV", "methods_and_checks": ["Plane-wave PAW DFT on slabs in the DFT code, with no zero-point terms. A learned potential proposed the structures, r²SCAN+rVV10 converged them, and any other method is a single point on those. This sort of step missed our check against measurements. Against 3 measured activation energies of hydrides' and HCl's sticking on Si(001) and Ge(001), with zero-point terms added and the lowest of our mechanisms for each, r²SCAN+rVV10 was off by 0.33 eV on average (98% of their mean size), and too low in each. On the same structures the error was 0.26 eV (77%) in HSE06-D3(BJ), 0.21 eV (62%) in rev-vdW-DF2, 0.19 eV (57%) in RPBE. An apparent activation energy of sticking is only a rough measure of the saddle's energy from the gas. RPBE has no dispersion term, so can put a state that dispersion binds, as it does a large adsorbed molecule, far too high. The methods' agreement is therefore also counted without it."], "members": [{"member": "Al(CH₃)₃(g) → Al(CH₃)₂* + CH₃*", "note": "Only a part of the step has a saddle."}, {"member": "AlCl₃(g) → AlCl₂* + Cl*", "note": "Its own record says why its value may be off, so it's left out here."}, {"member": "C₃H₈(g) → CH(CH₃)₂* + H*", "note": "Only a part of the step has a saddle."}, {"member": "Ga(CH₃)₃(g) → Ga(CH₃)₂* + CH₃*", "note": "Its own record lists a doubt. In its lowest product a fragment is also bonded to a further atom of the surface, and other members may have missed such a form. Its reaction energy is for the product in which Ga(CH₃)₂ goes to the In atom and CH₃ to the N atom, and its other values are for a path on which Ga(CH₃)₂ goes to the N atom and CH₃ to the In atom.", "r²SCAN+rVV10": 0.17, "HSE06-D3(BJ)": 0.14, "rev-vdW-DF2": 0.15, "RPBE": 0.07, "ωB97M-V": 0.14}, {"member": "Ga(C₂H₅)₃(g) → Ga(C₂H₅)₂* + C₂H₅*", "r²SCAN+rVV10": 0.31, "HSE06-D3(BJ)": 0.27, "rev-vdW-DF2": 0.26, "RPBE": 0.15, "ωB97M-V": 0.27}, {"member": "GaCl₃(g) → GaCl₂* + Cl*", "note": "Its value was withheld."}, {"member": "GeH₄(g) → GeH₃* + H*", "note": "Its reaction energy is for the product in which GeH₃ goes to the In atom and H to the N atom, and its other values are for a path on which GeH₃ goes to the N atom and H to the In atom.", "r²SCAN+rVV10": 0.6, "HSE06-D3(BJ)": 0.57, "rev-vdW-DF2": 0.65, "RPBE": 0.71, "ωB97M-V": 0.7}, {"member": "H₂O(g) → OH* + H*", "note": "Its own record lists a doubt.", "r²SCAN+rVV10": 0.93, "HSE06-D3(BJ)": 0.92, "rev-vdW-DF2": 0.92, "RPBE": 0.83, "ωB97M-V": 1.0}, {"member": "In(CH₃)₃(g) → In(CH₃)₂* + CH₃*", "note": "A path with no barrier was found."}, {"member": "Mg(C₅H₅)₂(g) → MgC₅H₅* + C₅H₅*", "note": "No saddle was found, and the barrier is unknown."}, {"member": "NH₃(g) → NH₂* + H*", "r²SCAN+rVV10": 1.21, "HSE06-D3(BJ)": 1.23, "rev-vdW-DF2": 1.2, "RPBE": 1.14, "ωB97M-V": 1.3}, {"member": "N₂H₄(g) → NH₂* + NH₂*", "note": "Its own record lists a doubt.", "r²SCAN+rVV10": 3.43, "HSE06-D3(BJ)": 3.77, "rev-vdW-DF2": 3.02, "RPBE": 3.04}, {"member": "N₂H₄(g) → N₂H₃* + H*", "note": "Its own record lists a doubt.", "r²SCAN+rVV10": 1.17, "HSE06-D3(BJ)": 1.16, "rev-vdW-DF2": 1.13, "RPBE": 0.86, "ωB97M-V": 1.15}, {"member": "SiH₄(g) → SiH₃* + H*", "note": "No path was found."}], "agreement": {"margin": 0.03, "all methods but RPBE": {"on_each_member's_sign": {"agree": 7, "disagree": 0}, "on_each_pair's_order": {"agree": 21, "disagree": 0}}, "all methods": {"on_each_member's_sign": {"agree": 7, "disagree": 0}, "on_each_pair's_order": {"agree": 20, "disagree": 0, "too_close_to_tell": 1}}, "HSE06-D3(BJ) against r²SCAN+rVV10": {"on_each_member's_sign": {"agree": 7, "disagree": 0}, "on_each_pair's_order": {"agree": 21, "disagree": 0}, "mean_difference": 0.0343, "mean_absolute_difference_as_percent_of_the_mean_size": 6.1, "mean_absolute_difference_in_changes_between_members_as_percent_of_their_mean_size": 10.4}, "rev-vdW-DF2 against r²SCAN+rVV10": {"on_each_member's_sign": {"agree": 7, "disagree": 0}, "on_each_pair's_order": {"agree": 21, "disagree": 0}, "mean_difference": -0.07, "mean_absolute_difference_as_percent_of_the_mean_size": 7.5, "mean_absolute_difference_in_changes_between_members_as_percent_of_their_mean_size": 12.3}, "ωB97M-V against r²SCAN+rVV10": {"on_each_member's_sign": {"agree": 6, "disagree": 0}, "on_each_pair's_order": {"agree": 15, "disagree": 0}, "mean_difference": 0.0283, "mean_absolute_difference_as_percent_of_the_mean_size": 8.0, "mean_absolute_difference_in_changes_between_members_as_percent_of_their_mean_size": 14.2}, "RPBE against r²SCAN+rVV10": {"on_each_member's_sign": {"agree": 7, "disagree": 0}, "on_each_pair's_order": {"agree": 20, "disagree": 0, "too_close_to_tell": 1}, "mean_difference": -0.146, "mean_absolute_difference_as_percent_of_the_mean_size": 15.9, "mean_absolute_difference_in_changes_between_members_as_percent_of_their_mean_size": 16.8}}}, {"quantity": "the largest rise on the whole way from the reactants to the products, any desorption included, in eV", "methods_and_checks": ["Plane-wave PAW DFT on slabs in the DFT code, with no zero-point terms. A learned potential proposed the structures, r²SCAN+rVV10 converged them, and any other method is a single point on those. This sort of step missed our check against measurements. Against 3 measured activation energies of hydrides' and HCl's sticking on Si(001) and Ge(001), with zero-point terms added and the lowest of our mechanisms for each, r²SCAN+rVV10 was off by 0.33 eV on average (98% of their mean size), and too low in each. On the same structures the error was 0.26 eV (77%) in HSE06-D3(BJ), 0.21 eV (62%) in rev-vdW-DF2, 0.19 eV (57%) in RPBE. An apparent activation energy of sticking is only a rough measure of the saddle's energy from the gas. RPBE has no dispersion term, so can put a state that dispersion binds, as it does a large adsorbed molecule, far too high. The methods' agreement is therefore also counted without it."], "members": [{"member": "Al(CH₃)₃(g) → Al(CH₃)₂* + CH₃*", "note": "Its own record lists a doubt. One of its bonds parts where no saddle was located, so its value may be too low. Its saddle is very loose, or another motion's.", "r²SCAN+rVV10": 0.4, "HSE06-D3(BJ)": 0.42, "rev-vdW-DF2": 0.37, "RPBE": 0.31, "ωB97M-V": 0.43}, {"member": "AlCl₃(g) → AlCl₂* + Cl*", "note": "Its own record says why its value may be off, so it's left out here."}, {"member": "C₃H₈(g) → CH(CH₃)₂* + H*", "note": "Only a part of the step has a saddle."}, {"member": "Ga(CH₃)₃(g) → Ga(CH₃)₂* + CH₃*", "note": "Its own record lists a doubt. In its lowest product a fragment is also bonded to a further atom of the surface, and other members may have missed such a form. Its reaction energy is for the product in which Ga(CH₃)₂ goes to the In atom and CH₃ to the N atom, and its other values are for a path on which Ga(CH₃)₂ goes to the N atom and CH₃ to the In atom.", "r²SCAN+rVV10": 0.17, "HSE06-D3(BJ)": 0.14, "rev-vdW-DF2": 0.15, "RPBE": 0.07, "ωB97M-V": 0.14}, {"member": "Ga(C₂H₅)₃(g) → Ga(C₂H₅)₂* + C₂H₅*", "r²SCAN+rVV10": 0.31, "HSE06-D3(BJ)": 0.27, "rev-vdW-DF2": 0.26, "RPBE": 0.15, "ωB97M-V": 0.27}, {"member": "GaCl₃(g) → GaCl₂* + Cl*", "note": "Its value was withheld."}, {"member": "GeH₄(g) → GeH₃* + H*", "note": "Its reaction energy is for the product in which GeH₃ goes to the In atom and H to the N atom, and its other values are for a path on which GeH₃ goes to the N atom and H to the In atom.", "r²SCAN+rVV10": 0.6, "HSE06-D3(BJ)": 0.57, "rev-vdW-DF2": 0.65, "RPBE": 0.85, "ωB97M-V": 0.7}, {"member": "H₂O(g) → OH* + H*", "note": "Its own record lists a doubt.", "r²SCAN+rVV10": 0.93, "HSE06-D3(BJ)": 0.92, "rev-vdW-DF2": 0.92, "RPBE": 0.83, "ωB97M-V": 1.0}, {"member": "In(CH₃)₃(g) → In(CH₃)₂* + CH₃*", "note": "No saddle was found. Its own record lists a doubt. In its lowest product a fragment is also bonded to a further atom of the surface, and other members may have missed such a form. Its reaction energy is for the product in which In(CH₃)₂ goes to the In atom and CH₃ to the N atom, and its other values are for a path on which In(CH₃)₂ goes to the N atom and CH₃ to the In atom.", "r²SCAN+rVV10": 0.0}, {"member": "Mg(C₅H₅)₂(g) → MgC₅H₅* + C₅H₅*", "note": "No saddle was found, and the barrier is unknown."}, {"member": "NH₃(g) → NH₂* + H*", "r²SCAN+rVV10": 1.21, "HSE06-D3(BJ)": 1.23, "rev-vdW-DF2": 1.2, "RPBE": 1.14, "ωB97M-V": 1.3}, {"member": "N₂H₄(g) → NH₂* + NH₂*", "note": "Its own record lists a doubt.", "r²SCAN+rVV10": 3.43, "HSE06-D3(BJ)": 3.77, "rev-vdW-DF2": 3.02, "RPBE": 3.04}, {"member": "N₂H₄(g) → N₂H₃* + H*", "note": "Its own record lists a doubt.", "r²SCAN+rVV10": 1.17, "HSE06-D3(BJ)": 1.16, "rev-vdW-DF2": 1.13, "RPBE": 0.86, "ωB97M-V": 1.15}, {"member": "SiH₄(g) → SiH₃* + H*", "note": "No path was found."}], "agreement": {"margin": 0.03, "all methods but RPBE": {"on_each_member's_sign": {"agree": 8, "disagree": 0}, "on_each_pair's_order": {"agree": 28, "disagree": 0}}, "all methods": {"on_each_member's_sign": {"agree": 8, "disagree": 0}, "on_each_pair's_order": {"agree": 25, "disagree": 0, "too_close_to_tell": 3}}, "HSE06-D3(BJ) against r²SCAN+rVV10": {"on_each_member's_sign": {"agree": 8, "disagree": 0}, "on_each_pair's_order": {"agree": 28, "disagree": 0}, "mean_difference": 0.0325, "mean_absolute_difference_as_percent_of_the_mean_size": 6.1, "mean_absolute_difference_in_changes_between_members_as_percent_of_their_mean_size": 10.2}, "rev-vdW-DF2 against r²SCAN+rVV10": {"on_each_member's_sign": {"agree": 8, "disagree": 0}, "on_each_pair's_order": {"agree": 28, "disagree": 0}, "mean_difference": -0.065, "mean_absolute_difference_as_percent_of_the_mean_size": 7.5, "mean_absolute_difference_in_changes_between_members_as_percent_of_their_mean_size": 11.7}, "ωB97M-V against r²SCAN+rVV10": {"on_each_member's_sign": {"agree": 7, "disagree": 0}, "on_each_pair's_order": {"agree": 21, "disagree": 0}, "mean_difference": 0.0286, "mean_absolute_difference_as_percent_of_the_mean_size": 7.9, "mean_absolute_difference_in_changes_between_members_as_percent_of_their_mean_size": 14.0}, "RPBE against r²SCAN+rVV10": {"on_each_member's_sign": {"agree": 8, "disagree": 0}, "on_each_pair's_order": {"agree": 25, "disagree": 0, "too_close_to_tell": 3}, "mean_difference": -0.121, "mean_absolute_difference_as_percent_of_the_mean_size": 17.9, "mean_absolute_difference_in_changes_between_members_as_percent_of_their_mean_size": 19.7}}}, {"quantity": "the saddle's energy from the gas, in eV", "methods_and_checks": ["Plane-wave PAW DFT on slabs in the DFT code, with no zero-point terms. A learned potential proposed the structures, r²SCAN+rVV10 converged them, and any other method is a single point on those. This sort of step missed our check against measurements. Against 3 measured activation energies of hydrides' and HCl's sticking on Si(001) and Ge(001), with zero-point terms added and the lowest of our mechanisms for each, r²SCAN+rVV10 was off by 0.33 eV on average (98% of their mean size), and too low in each. On the same structures the error was 0.26 eV (77%) in HSE06-D3(BJ), 0.21 eV (62%) in rev-vdW-DF2, 0.19 eV (57%) in RPBE. An apparent activation energy of sticking is only a rough measure of the saddle's energy from the gas. RPBE has no dispersion term, so can put a state that dispersion binds, as it does a large adsorbed molecule, far too high. The methods' agreement is therefore also counted without it."], "members": [{"member": "Al(CH₃)₃(g) → Al(CH₃)₂* + CH₃*", "note": "Only a part of the step has a saddle."}, {"member": "AlCl₃(g) → AlCl₂* + Cl*", "note": "Its own record says why its value may be off, so it's left out here."}, {"member": "C₃H₈(g) → CH(CH₃)₂* + H*", "note": "Only a part of the step has a saddle."}, {"member": "Ga(CH₃)₃(g) → Ga(CH₃)₂* + CH₃*", "note": "Its own record lists a doubt. In its lowest product a fragment is also bonded to a further atom of the surface, and other members may have missed such a form. Its reaction energy is for the product in which Ga(CH₃)₂ goes to the In atom and CH₃ to the N atom, and its other values are for a path on which Ga(CH₃)₂ goes to the N atom and CH₃ to the In atom.", "r²SCAN+rVV10": -1.82, "HSE06-D3(BJ)": -1.93, "rev-vdW-DF2": -1.36, "RPBE": -0.28, "ωB97M-V": -1.9}, {"member": "Ga(C₂H₅)₃(g) → Ga(C₂H₅)₂* + C₂H₅*", "r²SCAN+rVV10": -2.1, "HSE06-D3(BJ)": -2.26, "rev-vdW-DF2": -1.61, "RPBE": -0.19, "ωB97M-V": -2.2}, {"member": "GaCl₃(g) → GaCl₂* + Cl*", "note": "Its value was withheld."}, {"member": "GeH₄(g) → GeH₃* + H*", "note": "Its reaction energy is for the product in which GeH₃ goes to the In atom and H to the N atom, and its other values are for a path on which GeH₃ goes to the N atom and H to the In atom.", "r²SCAN+rVV10": 0.08, "HSE06-D3(BJ)": -0.03, "rev-vdW-DF2": 0.26, "RPBE": 0.85, "ωB97M-V": 0.16}, {"member": "H₂O(g) → OH* + H*", "note": "Its own record lists a doubt.", "r²SCAN+rVV10": -0.51, "HSE06-D3(BJ)": -0.43, "rev-vdW-DF2": -0.35, "RPBE": 0.02, "ωB97M-V": -0.41}, {"member": "In(CH₃)₃(g) → In(CH₃)₂* + CH₃*", "note": "A path with no barrier was found."}, {"member": "Mg(C₅H₅)₂(g) → MgC₅H₅* + C₅H₅*", "note": "No saddle was found, and the barrier is unknown."}, {"member": "NH₃(g) → NH₂* + H*", "r²SCAN+rVV10": -0.35, "HSE06-D3(BJ)": -0.33, "rev-vdW-DF2": -0.21, "RPBE": 0.23, "ωB97M-V": -0.27}, {"member": "N₂H₄(g) → NH₂* + NH₂*", "note": "Its own record lists a doubt.", "r²SCAN+rVV10": 1.37, "HSE06-D3(BJ)": 1.78, "rev-vdW-DF2": 1.17, "RPBE": 1.99}, {"member": "N₂H₄(g) → N₂H₃* + H*", "note": "Its own record lists a doubt.", "r²SCAN+rVV10": -0.89, "HSE06-D3(BJ)": -0.83, "rev-vdW-DF2": -0.72, "RPBE": -0.2, "ωB97M-V": -0.87}, {"member": "SiH₄(g) → SiH₃* + H*", "note": "No path was found."}], "agreement": {"margin": 0.03, "all methods but RPBE": {"on_each_member's_sign": {"agree": 6, "disagree": 0, "too_close_to_tell": 1}, "on_each_pair's_order": {"agree": 21, "disagree": 0}}, "all methods": {"on_each_member's_sign": {"agree": 4, "disagree": 1, "too_close_to_tell": 2}, "on_each_pair's_order": {"agree": 19, "disagree": 1, "too_close_to_tell": 1}}, "HSE06-D3(BJ) against r²SCAN+rVV10": {"on_each_member's_sign": {"agree": 6, "disagree": 0, "too_close_to_tell": 1}, "on_each_pair's_order": {"agree": 21, "disagree": 0}, "mean_difference": 0.0271, "mean_absolute_difference_as_percent_of_the_mean_size": 13.3, "mean_absolute_difference_in_changes_between_members_as_percent_of_their_mean_size": 15.3}, "rev-vdW-DF2 against r²SCAN+rVV10": {"on_each_member's_sign": {"agree": 7, "disagree": 0}, "on_each_pair's_order": {"agree": 21, "disagree": 0}, "mean_difference": 0.2, "mean_absolute_difference_as_percent_of_the_mean_size": 25.3, "mean_absolute_difference_in_changes_between_members_as_percent_of_their_mean_size": 18.5}, "ωB97M-V against r²SCAN+rVV10": {"on_each_member's_sign": {"agree": 6, "disagree": 0}, "on_each_pair's_order": {"agree": 15, "disagree": 0}, "mean_difference": 0.0167, "mean_absolute_difference_as_percent_of_the_mean_size": 8.0, "mean_absolute_difference_in_changes_between_members_as_percent_of_their_mean_size": 9.8}, "RPBE against r²SCAN+rVV10": {"on_each_member's_sign": {"agree": 5, "disagree": 1, "too_close_to_tell": 1}, "on_each_pair's_order": {"agree": 19, "disagree": 1, "too_close_to_tell": 1}, "mean_difference": 0.949, "mean_absolute_difference_as_percent_of_the_mean_size": 93.3, "mean_absolute_difference_in_changes_between_members_as_percent_of_their_mean_size": 42.1}}}, {"quantity": "the adsorption energy, in eV", "methods_and_checks": ["Plane-wave PAW DFT on slabs in the DFT code, with no zero-point terms. A learned potential proposed the structures, r²SCAN+rVV10 converged them, and any other method is a single point on those. This sort of step missed our check against measurements. Against 3 measured activation energies of hydrides' and HCl's sticking on Si(001) and Ge(001), with zero-point terms added and the lowest of our mechanisms for each, r²SCAN+rVV10 was off by 0.33 eV on average (98% of their mean size), and too low in each. On the same structures the error was 0.26 eV (77%) in HSE06-D3(BJ), 0.21 eV (62%) in rev-vdW-DF2, 0.19 eV (57%) in RPBE. An apparent activation energy of sticking is only a rough measure of the saddle's energy from the gas. RPBE has no dispersion term, so can put a state that dispersion binds, as it does a large adsorbed molecule, far too high. The methods' agreement is therefore also counted without it."], "members": [{"member": "Al(CH₃)₃(g) → Al(CH₃)₂* + CH₃*", "note": "Its own record lists a doubt.", "r²SCAN+rVV10": -2.81, "HSE06-D3(BJ)": -2.97, "rev-vdW-DF2": -2.31, "RPBE": -1.19, "ωB97M-V": -2.93}, {"member": "AlCl₃(g) → AlCl₂* + Cl*", "note": "Its own record lists a doubt. In its lowest product a bond of the surface's own has opened. In its lowest product a fragment is also bonded to a further atom of the surface, and other members may have missed such a form. Its reaction energy is for the product in which AlCl₂ goes to the N atom and Cl to the In atom, and its other values are for a path on which AlCl₂ goes to the In atom and Cl to the N atom.", "r²SCAN+rVV10": -3.91, "HSE06-D3(BJ)": -4.12, "rev-vdW-DF2": -3.4, "RPBE": -2.35}, {"member": "C₃H₈(g) → CH(CH₃)₂* + H*", "r²SCAN+rVV10": -0.51, "HSE06-D3(BJ)": -0.57, "rev-vdW-DF2": -0.38, "RPBE": 0.25}, {"member": "Ga(CH₃)₃(g) → Ga(CH₃)₂* + CH₃*", "note": "Its own record lists a doubt. In its lowest product a fragment is also bonded to a further atom of the surface, and other members may have missed such a form. Its reaction energy is for the product in which Ga(CH₃)₂ goes to the In atom and CH₃ to the N atom, and its other values are for a path on which Ga(CH₃)₂ goes to the N atom and CH₃ to the In atom.", "r²SCAN+rVV10": -1.99, "HSE06-D3(BJ)": -2.07, "rev-vdW-DF2": -1.51, "RPBE": -0.35, "ωB97M-V": -2.04}, {"member": "Ga(C₂H₅)₃(g) → Ga(C₂H₅)₂* + C₂H₅*", "r²SCAN+rVV10": -2.41, "HSE06-D3(BJ)": -2.53, "rev-vdW-DF2": -1.88, "RPBE": -0.34, "ωB97M-V": -2.47}, {"member": "GaCl₃(g) → GaCl₂* + Cl*", "note": "Its own record lists a doubt. In its lowest product a bond of the surface's own has opened. In its lowest product a fragment is also bonded to a further atom of the surface, and other members may have missed such a form. Its reaction energy is for the product in which GaCl₂ goes to the N atom and Cl to the In atom, and its other values are for a path on which GaCl₂ goes to the In atom and Cl to the N atom.", "r²SCAN+rVV10": -3.64, "HSE06-D3(BJ)": -3.8, "rev-vdW-DF2": -3.11, "RPBE": -2.02}, {"member": "GeH₄(g) → GeH₃* + H*", "note": "Its reaction energy is for the product in which GeH₃ goes to the In atom and H to the N atom, and its other values are for a path on which GeH₃ goes to the N atom and H to the In atom.", "r²SCAN+rVV10": -0.52, "HSE06-D3(BJ)": -0.6, "rev-vdW-DF2": -0.39, "RPBE": 0.14, "ωB97M-V": -0.54}, {"member": "H₂O(g) → OH* + H*", "note": "Its own record lists a doubt.", "r²SCAN+rVV10": -1.44, "HSE06-D3(BJ)": -1.36, "rev-vdW-DF2": -1.27, "RPBE": -0.82, "ωB97M-V": -1.4}, {"member": "NH₃(g) → NH₂* + H*", "r²SCAN+rVV10": -1.56, "HSE06-D3(BJ)": -1.55, "rev-vdW-DF2": -1.41, "RPBE": -0.91, "ωB97M-V": -1.57}, {"member": "N₂H₄(g) → NH₂* + NH₂*", "note": "Its own record lists a doubt.", "r²SCAN+rVV10": -2.06, "HSE06-D3(BJ)": -1.99, "rev-vdW-DF2": -1.85, "RPBE": -1.05}, {"member": "N₂H₄(g) → N₂H₃* + H*", "note": "Its own record lists a doubt.", "r²SCAN+rVV10": -2.06, "HSE06-D3(BJ)": -1.99, "rev-vdW-DF2": -1.85, "RPBE": -1.05, "ωB97M-V": -1.98}], "agreement": {"margin": 0.03, "all methods but RPBE": {"on_each_member's_sign": {"agree": 11, "disagree": 0}, "on_each_pair's_order": {"agree": 49, "disagree": 2, "too_close_to_tell": 4}}, "all methods": {"on_each_member's_sign": {"agree": 9, "disagree": 2}, "on_each_pair's_order": {"agree": 44, "disagree": 8, "too_close_to_tell": 3}}, "HSE06-D3(BJ) against r²SCAN+rVV10": {"on_each_member's_sign": {"agree": 11, "disagree": 0}, "on_each_pair's_order": {"agree": 51, "disagree": 2, "too_close_to_tell": 2}, "mean_difference": -0.0582, "mean_absolute_difference_as_percent_of_the_mean_size": 4.8, "mean_absolute_difference_in_changes_between_members_as_percent_of_their_mean_size": 9.4}, "rev-vdW-DF2 against r²SCAN+rVV10": {"on_each_member's_sign": {"agree": 11, "disagree": 0}, "on_each_pair's_order": {"agree": 51, "disagree": 0, "too_close_to_tell": 4}, "mean_difference": 0.323, "mean_absolute_difference_as_percent_of_the_mean_size": 15.5, "mean_absolute_difference_in_changes_between_members_as_percent_of_their_mean_size": 15.9}, "ωB97M-V against r²SCAN+rVV10": {"on_each_member's_sign": {"agree": 7, "disagree": 0}, "on_each_pair's_order": {"agree": 20, "disagree": 1}, "mean_difference": -0.02, "mean_absolute_difference_as_percent_of_the_mean_size": 3.0, "mean_absolute_difference_in_changes_between_members_as_percent_of_their_mean_size": 9.0}, "RPBE against r²SCAN+rVV10": {"on_each_member's_sign": {"agree": 9, "disagree": 2}, "on_each_pair's_order": {"agree": 46, "disagree": 6, "too_close_to_tell": 3}, "mean_difference": 1.2, "mean_absolute_difference_as_percent_of_the_mean_size": 57.7, "mean_absolute_difference_in_changes_between_members_as_percent_of_their_mean_size": 46.3}}}, {"quantity": "the reaction energy, in eV", "methods_and_checks": ["Plane-wave PAW DFT on slabs in the DFT code, with no zero-point terms. A learned potential proposed the structures, r²SCAN+rVV10 converged them, and any other method is a single point on those. This sort of step missed our check against measurements. Against 3 measured activation energies of hydrides' and HCl's sticking on Si(001) and Ge(001), with zero-point terms added and the lowest of our mechanisms for each, r²SCAN+rVV10 was off by 0.33 eV on average (98% of their mean size), and too low in each. On the same structures the error was 0.26 eV (77%) in HSE06-D3(BJ), 0.21 eV (62%) in rev-vdW-DF2, 0.19 eV (57%) in RPBE. An apparent activation energy of sticking is only a rough measure of the saddle's energy from the gas. RPBE has no dispersion term, so can put a state that dispersion binds, as it does a large adsorbed molecule, far too high. The methods' agreement is therefore also counted without it."], "members": [{"member": "Al(CH₃)₃(g) → Al(CH₃)₂* + CH₃*", "note": "Its own record lists a doubt.", "r²SCAN+rVV10": -2.56, "HSE06-D3(BJ)": -2.73, "rev-vdW-DF2": -2.21, "RPBE": -1.17, "ωB97M-V": -2.73}, {"member": "AlCl₃(g) → AlCl₂* + Cl*", "note": "Its own record lists a doubt. In its lowest product a bond of the surface's own has opened. In its lowest product a fragment is also bonded to a further atom of the surface, and other members may have missed such a form. Its reaction energy is for the product in which AlCl₂ goes to the N atom and Cl to the In atom, and its other values are for a path on which AlCl₂ goes to the In atom and Cl to the N atom.", "r²SCAN+rVV10": -2.75, "HSE06-D3(BJ)": -2.95, "rev-vdW-DF2": -2.34, "RPBE": -1.28}, {"member": "C₃H₈(g) → CH(CH₃)₂* + H*", "r²SCAN+rVV10": -1.08, "HSE06-D3(BJ)": -1.19, "rev-vdW-DF2": -0.93, "RPBE": -0.29}, {"member": "Ga(CH₃)₃(g) → Ga(CH₃)₂* + CH₃*", "note": "Its own record lists a doubt. In its lowest product a fragment is also bonded to a further atom of the surface, and other members may have missed such a form. Its reaction energy is for the product in which Ga(CH₃)₂ goes to the In atom and CH₃ to the N atom, and its other values are for a path on which Ga(CH₃)₂ goes to the N atom and CH₃ to the In atom.", "r²SCAN+rVV10": -2.49, "HSE06-D3(BJ)": -2.63, "rev-vdW-DF2": -2.23, "RPBE": -0.95}, {"member": "Ga(C₂H₅)₃(g) → Ga(C₂H₅)₂* + C₂H₅*", "r²SCAN+rVV10": -2.64, "HSE06-D3(BJ)": -2.8, "rev-vdW-DF2": -2.2, "RPBE": -0.65, "ωB97M-V": -2.79}, {"member": "GaCl₃(g) → GaCl₂* + Cl*", "note": "Its own record lists a doubt. In its lowest product a bond of the surface's own has opened. In its lowest product a fragment is also bonded to a further atom of the surface, and other members may have missed such a form. Its reaction energy is for the product in which GaCl₂ goes to the N atom and Cl to the In atom, and its other values are for a path on which GaCl₂ goes to the In atom and Cl to the N atom.", "r²SCAN+rVV10": -2.55, "HSE06-D3(BJ)": -2.66, "rev-vdW-DF2": -2.09, "RPBE": -0.97}, {"member": "GeH₄(g) → GeH₃* + H*", "note": "Its reaction energy is for the product in which GeH₃ goes to the In atom and H to the N atom, and its other values are for a path on which GeH₃ goes to the N atom and H to the In atom.", "r²SCAN+rVV10": -2.13, "HSE06-D3(BJ)": -2.33, "rev-vdW-DF2": -1.92, "RPBE": -1.36, "ωB97M-V": -2.27}, {"member": "H₂O(g) → OH* + H*", "note": "Its own record lists a doubt.", "r²SCAN+rVV10": -1.7, "HSE06-D3(BJ)": -1.67, "rev-vdW-DF2": -1.48, "RPBE": -1.13, "ωB97M-V": -1.76}, {"member": "In(CH₃)₃(g) → In(CH₃)₂* + CH₃*", "note": "Its own record lists a doubt. In its lowest product a fragment is also bonded to a further atom of the surface, and other members may have missed such a form. Its reaction energy is for the product in which In(CH₃)₂ goes to the In atom and CH₃ to the N atom, and its other values are for a path on which In(CH₃)₂ goes to the N atom and CH₃ to the In atom.", "r²SCAN+rVV10": -2.84, "HSE06-D3(BJ)": -2.99, "rev-vdW-DF2": -2.5, "RPBE": -1.15}, {"member": "Mg(C₅H₅)₂(g) → MgC₅H₅* + C₅H₅*", "note": "Its own record says why its value may be off, so it's left out here."}, {"member": "NH₃(g) → NH₂* + H*", "r²SCAN+rVV10": -1.38, "HSE06-D3(BJ)": -1.41, "rev-vdW-DF2": -1.18, "RPBE": -0.79, "ωB97M-V": -1.48}, {"member": "N₂H₄(g) → NH₂* + NH₂*", "note": "Its own record lists a doubt.", "r²SCAN+rVV10": -1.69, "HSE06-D3(BJ)": -1.57, "rev-vdW-DF2": -1.5, "RPBE": -0.83}, {"member": "N₂H₄(g) → N₂H₃* + H*", "note": "Its own record lists a doubt.", "r²SCAN+rVV10": -2.19, "HSE06-D3(BJ)": -2.13, "rev-vdW-DF2": -1.96, "RPBE": -1.19}, {"member": "SiH₄(g) → SiH₃* + H*", "note": "Its own record lists a doubt.", "r²SCAN+rVV10": -2.16, "HSE06-D3(BJ)": -2.29, "rev-vdW-DF2": -1.85, "RPBE": -1.16, "ωB97M-V": -2.32}], "agreement": {"margin": 0.03, "all methods but RPBE": {"on_each_member's_sign": {"agree": 13, "disagree": 0}, "on_each_pair's_order": {"agree": 69, "disagree": 4, "too_close_to_tell": 5}}, "all methods": {"on_each_member's_sign": {"agree": 13, "disagree": 0}, "on_each_pair's_order": {"agree": 43, "disagree": 26, "too_close_to_tell": 9}}, "HSE06-D3(BJ) against r²SCAN+rVV10": {"on_each_member's_sign": {"agree": 13, "disagree": 0}, "on_each_pair's_order": {"agree": 72, "disagree": 1, "too_close_to_tell": 5}, "mean_difference": -0.0915, "mean_absolute_difference_as_percent_of_the_mean_size": 5.7, "mean_absolute_difference_in_changes_between_members_as_percent_of_their_mean_size": 18.1}, "rev-vdW-DF2 against r²SCAN+rVV10": {"on_each_member's_sign": {"agree": 13, "disagree": 0}, "on_each_pair's_order": {"agree": 70, "disagree": 1, "too_close_to_tell": 7}, "mean_difference": 0.29, "mean_absolute_difference_as_percent_of_the_mean_size": 13.4, "mean_absolute_difference_in_changes_between_members_as_percent_of_their_mean_size": 18.8}, "ωB97M-V against r²SCAN+rVV10": {"on_each_member's_sign": {"agree": 6, "disagree": 0}, "on_each_pair's_order": {"agree": 14, "disagree": 0, "too_close_to_tell": 1}, "mean_difference": -0.13, "mean_absolute_difference_as_percent_of_the_mean_size": 6.2, "mean_absolute_difference_in_changes_between_members_as_percent_of_their_mean_size": 8.3}, "RPBE against r²SCAN+rVV10": {"on_each_member's_sign": {"agree": 13, "disagree": 0}, "on_each_pair's_order": {"agree": 44, "disagree": 23, "too_close_to_tell": 11}, "mean_difference": 1.17, "mean_absolute_difference_as_percent_of_the_mean_size": 54.1, "mean_absolute_difference_in_changes_between_members_as_percent_of_their_mean_size": 84.6}}}]}